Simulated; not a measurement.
{"property": "adsorption energy", "adsorbate": "C2H2", "adsorbate_name": "acetylene", "adsorbate_formula": "C2H2", "surface": "α-quartz SiO₂(0001) with 9.7 geminal silanols per nm²", "series": ["Adsorption of the C2 hydrocarbons on α-quartz SiO₂(0001) with 9.7 geminal silanols per nm², changing the order of the C–C bond", "Adsorption of C2H2 on hydroxylated SiO₂, changing its form and face"], "definition": "The energy of the slab with one adsorbate, less those of the relaxed clean slab and the free adsorbate, so that a negative one means binding. It has no zero-point, thermal or spin–orbit term.", "method": "Plane-wave PAW DFT, with a dipole correction and Gaussian smearing of 0.01 eV, extrapolated to none. r²SCAN+rVV10 relaxed the slabs at a cutoff of 570 eV with the Γ point. rev-vdW-DF2, RPBE-D3, HSE06-D3 and ωB97M-V are self-consistent single points on those structures, at 510 eV (570 for ωB97M-V). D3 is the dftd3 library's, with zero damping for RPBE and Becke–Johnson damping for HSE06. The free adsorbate is in a box, at Γ. The DFT code's cutoffs are the middle of a smooth edge, and its single points have its search for lower electronic states. The slab's runs have no spin, and that with the adsorbate was tested for a magnetic state.", "slab": "The slab was cut from the bulk crystal, with five planes of Si. Its lowest layers are held at the bulk's places, and their cut bonds are capped with OH. Its top was annealed with the learned potential PET-MAD-S 1.6, and r²SCAN+rVV10 then chose among several forms. Its cell has 35 Si, 84 O and 28 H, and one adsorbate on one side, which is 0.70 per nm².", "search": "The learned potential PET-MAD with D3 proposed poses from 80 starts and 48 further moves. DFT took a few steps in 10 trials, and went on to relax 4. The search was for the whole molecule, and didn't look for its reactions, whose products may lie much lower. Starts were put in contact, so a barrier may lie between the gas and a structure here.", "known_errors": "Against 14 measured energies of small molecules on hydroxylated silica, r²SCAN+rVV10 failed our check. It missed them by 0.51 eV on average (95% of their mean), mostly binding too strongly, and changes between like cases by 0.30 eV (326%). The other methods' errors in the energies were 83% in rev-vdW-DF2, 78% in RPBE-D3, 101% in HSE06-D3 and 93% in ωB97M-V. All but one of those cases set a powder against the best site of a small patch of glass, which has deep hollows and strained Si. They leave out additions across a Si–O bond, by a rule made after the first results. On quartz, the one crystal, r²SCAN+rVV10's error was 5%. In 76 adsorptions of molecules on silicon and, less often, its oxide and nitride, mostly weak ones, the mean differences from our values corrected to CCSD(T) were 8% (0.05 eV) for r²SCAN+rVV10, 10% for rev-vdW-DF2, 12% for ωB97M-V, 15% for RPBE-D3 and 17% for HSE06-D3. In 70 random cases, two searches that were at least as thorough as this one differed by over 0.05 eV in five (by up to 1.2 eV, or about 50%), and in a sixth only one of them found a minimum with the molecule whole. So a lower structure is missed in a few per cent or more. In 25 cases, 1.3 to 2 times the area moved the energy by 0.02 eV on average (1%), and 0.19 at most. In 27 cases on nine crystalline faces, a slab half as thick again moved it by 0.01 eV on average (1%) and 0.08 at most, but on rutile TiO₂(110) the thickness moved it by up to 0.3 eV (12%).", "adsorption_energy_eV": {"r²SCAN+rVV10": -0.25, "rev-vdW-DF2": -0.2, "RPBE-D3": -0.21, "HSE06-D3": -0.24, "ωB97M-V": -0.25}, "agreement": "The 5 functionals agree on the sign. They span 0.05 eV, or 20% of r²SCAN+rVV10's value.", "in_r²SCAN+rVV10": {"geometry": {"about": "A bond here is a distance within 0.4 Å of the sum of two covalent radii, or 0.3 Å with H.", "binding": "No atom of it is within bonding distance of the surface, and it has no ordinary hydrogen bond.", "pair_that_comes_nearest_to_a_bond_ang": {"adsorbate H to surface O": 2.37}, "height_of_its_lowest_C_over_the_outermost_O_ang": 2.23, "its_most_changed_bonds_free_and_adsorbed_ang": {"C–H": [[1.063, 1.065], [1.062, 1.063]], "C–C": [[1.198, 1.199]]}, "largest_move_in_the_slab_but_for_H_ang": {"O": 0.06}, "shortest_distance_to_its_periodic_images_ang": 9.77}, "parts_of_the_energy_eV": {"straining_the_slab": 0.02, "straining_the_adsorbate": 0.0, "joining_the_two_in_those_shapes": -0.27}, "rVV10's_term_within_the_whole_eV": -0.12, "bader_charges_e": {"warning": "Some basins in these runs were ill defined or lay off the nuclei, so these charges are less sure than usual.", "net_on_the_adsorbate's_atoms": 0.01}, "dipole_of_the_free_adsorbate_debye": 0.0, "shift_of_the_vacuum_level_on_adsorption_eV": -0.03, "vibrations": {"about": "Harmonic and unscaled. The slab is fixed. Modes against the surface are rough, and those under 100 cm⁻¹ aren't listed.", "free_per_cm": [3516, 3416, 2059, 767, 765, 632, 631], "adsorbed_per_cm": [3501, 3396, 2050, 793, 783, 653, 645, 126], "change_of_zero_point_energy_on_adsorption_eV": 0.03}, "structure": {"about": "In Å, from the slab's nearest atom, with z along the outward normal.", "cell_ang": [[12.878, 0.0, 0.0], [-6.439, 11.153, 0.0], [0.0, 0.0, 30.0]], "adsorbate": ["C 3.49 0.82 2.30", "C 2.35 0.49 2.11", "H 4.50 1.10 2.47", "H 1.34 0.21 1.94"], "nearest_atoms_of_the_slab": ["O 0.00 0.00 0.00", "H 5.01 0.21 -0.10", "H 0.33 1.79 -0.12", "O 5.42 1.08 -0.29", "H -0.96 -0.19 -0.05", "H 2.85 2.98 0.16", "Si 0.95 -0.88 -1.01", "O 1.69 -2.12 -0.29", "H 3.73 -1.71 0.07", "O 3.78 3.24 0.03", "O 0.75 2.66 -0.28", "O 4.69 -1.53 0.02", "O 2.20 0.04 -1.48", "Si 4.67 2.32 -0.99", "H 1.28 -2.99 -0.10", "H 7.36 1.42 -0.03"]}}, "orbital_levels_from_the_vacuum_eV": {"about": "A thin slab's edges differ from a thick crystal's, and may be those of either face. An empty level within 1.2 eV of the vacuum is left out.", "r²SCAN+rVV10": {"clean_slab_over_the_whole_zone": {"highest_filled": -8.37, "lowest_empty": -1.91}, "free_adsorbate": {"highest_filled": -7.4}, "with_the_adsorbate_on_the_mesh": {"highest_filled": -7.58, "lowest_empty": -1.87, "shares_of_those_on_the_adsorbate": [0.95, 0.01]}}, "HSE06": {"clean_slab_over_the_whole_zone": {"highest_filled": -9.29, "lowest_empty": -1.64}, "free_adsorbate": {"highest_filled": -8.06}, "with_the_adsorbate_on_the_mesh": {"highest_filled": -8.19, "lowest_empty": -1.61, "shares_of_those_on_the_adsorbate": [0.96, 0.01]}}}, "runs_below": "They are those on the slab with its adsorbate, and any that ran out of memory. The references' had like inputs, and are left out with their warnings. The first steps were stopped after six on purpose, which the DFT code can call a failure.", "run_times": ["search for poses with the learned potential PET-MAD-S 1.6.0 and D3 (151 atoms): 2,247 s on 16 vCPUs (AMD EPYC).", "r²SCAN+rVV10 first steps from several poses in the DFT code, 3 runs (151 atoms): 313 to 455 s each on 8 vCPUs (AMD EPYC, Intel Xeon).", "r²SCAN+rVV10 relaxation, 4 runs (151 atoms): 30 to 319 s each on 8 vCPUs (AMD EPYC, Intel Xeon).", "r²SCAN+rVV10 forces at displaced structures, for vibrations, in the DFT code (151 atoms): 724 s on 8 vCPUs (AMD EPYC).", "r²SCAN+rVV10 single point, 2 runs (151 atoms): 375 to 466 s each on 8 vCPUs (Intel Xeon).", "rev-vdW-DF2 and RPBE single points (151 atoms): 53 s on 8 vCPUs (AMD EPYC).", "HSE06 single point (151 atoms): 288 s on 8 vCPUs (AMD EPYC).", "ωB97M-V single point (151 atoms): 2,080 s on 8 vCPUs (Intel Xeon)."]}